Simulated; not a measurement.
{"material": "amorphous SiO₂/largely crystalline HfO₂ with an oxide layer of 75% Ba and 25% Ge", "family": "dipole layers between amorphous silica and largely crystalline hafnia", "design": {"dopant": "Ba", "codopant": "Ge", "share": 25}, "added_cations_1e14_per_cm2": {"Ba": 5.44, "Ge": 1.81}, "method": "Learned potentials made this structure. NEP89 quenched the two films, and PET-MAD relaxed them, and then, with every mass set to 25 u, melted the middle of the stack at 5000 K, held it at 3200 K for 4.5 ps, cooled it to 1400 K in 9 ps and then to 100 K, and relaxed it. r²SCAN at 500 eV (PAW, Γ point, dipole correction) then relaxed it for up to 12 steps, towards 0.12 eV/Å. Atoms tagged 0 stayed where the potentials put them, and those tagged 2 moved as one body. The undoped stacks' and crystalline oxides' values were calculated beforehand in the DFT code, with the same PAW files. A threshold shift is the vacuum step of a blank, which is the same stack with a layer of HfO₂, less this stack's.", "check_against_measurements": "This method missed its check: for six elements, differences between mean shifts were 0.32 V off, where 0.25 was allowed and predicting no change gives 0.44. That supports a large change's direction, and not its size. The other quantities are unchecked. No measured shift was compared for Ba. No measured shift was compared for Ge.", "limits": "There is no silicon channel, gate metal or fixed charge, and the layer was put at the interface by hand. The potentials have no explicit long-range electrostatics. PET-MAD's energies favour large dipoles more than r²SCAN's do, so it probably exaggerates differences between layers. The slab's free faces can set its gap. The melt's height is fixed by an assumed volume for each oxide, which the added thickness mostly repeats.", "note": "This is one small glass. Its step scatters from glass to glass by 0.6 to 1.2 V, depending on the layer, so only the mean of many is a prediction. A state's shares are as the DFT code divides it among the atoms, and another division would give other shares.", "zero_of_the_shifts": "The blank only adds HfO₂ to HfO₂, which should shift nothing, yet its vacuum step lies 0.26 ± 0.05 V from that of the stack with no layer, for an unknown cause. So the zero of these shifts is unsure by about that much, and those from the blank were mostly more negative than the measured ones.", "threshold_shift_of_all_cells_V": {"mean": -1.152, "standard_error": 0.093, "cells": 126, "mean_from_the_stack_with_no_layer": -0.889}, "r2SCAN": {"vacuum_step_hafnia_less_silica_eV": -1.069, "slab_gap_eV": 4.392, "highest_filled_state_shares": {"O": 0.94, "Si": 0.0, "Hf": 0.04, "Ba": 0.03, "Ge": 0.0}, "lowest_empty_state_shares": {"O": 0.4, "Si": 0.0, "Hf": 0.6, "Ba": 0.0, "Ge": 0.0}, "threshold_shift_V": -0.934, "largest_force_left_eV_per_angstrom": 0.07, "dopants": {"Ba": {"effective_coordination_number": 5.9, "oxygen_bond_angstrom": 2.7, "share_of_its_oxygens_on_Si": 0.54, "share_of_its_oxygens_on_Hf": 0.43}, "Ge": {"effective_coordination_number": 3.95, "oxygen_bond_angstrom": 1.752, "share_of_its_oxygens_on_Si": 0.5, "share_of_its_oxygens_on_Hf": 0.38}}, "Si_O_Si_bridges": 44, "oxygens_on_one_Si": 9, "O_O_bonds": 0}, "structure_from_the_learned_potentials": {"cell_angstrom": [10.5, 10.5, 30.0], "elements": "O O Si O Si Si Si O O O O Si O O O O O O O Si O Si O Si O Si Si O O Si O Si O O O O O Si O O Si O Si Si O O Si O O O O Si Si O O O Si O Si O O O O O O O O Si O Si Si O Hf O O Hf O Hf O O Hf O Hf O O O O O Hf Hf O O Hf O O O O Hf O O Hf O O O O O O O Hf Hf O O O O Hf O Hf O Hf Hf O O Hf Hf Hf O O Hf O O Hf O Hf O O O O Hf O Hf O O O O O Ba O O O Ge O Ba Ba O O Ge O Ba Ba O Ba O", "tags": "011100011011011010010101011011011011110001000101111110110001100010011101221111111222212112211211212112111122122121222221122211212222211122112121111111111111111111", "positions_angstrom": [[1.367, 3.552, 9.182], [1.334, 5.725, 10.857], [8.294, 5.147, 10.491], [6.677, 6.318, 13.478], [2.68, 0.043, 7.386], [1.785, 3.06, 7.685], [7.221, 2.867, 6.07], [1.714, 4.964, 15.002], [9.17, 9.931, 11.164], [1.906, 1.447, 7.618], [6.648, 0.396, 11.414], [5.402, 1.319, 11.912], [5.672, 4.278, 8.773], [5.849, 8.858, 13.979], [3.943, 0.644, 11.455], [3.459, 10.0, 8.732], [5.309, 1.556, 13.472], [0.466, 3.497, 6.76], [2.461, 7.602, 8.712], [0.161, 5.135, 14.689], [6.526, 1.433, 5.669], [3.023, 9.882, 11.793], [8.234, 2.994, 7.422], [7.581, 9.725, 10.843], [9.153, 5.465, 6.692], [8.666, 7.263, 15.952], [6.397, 4.674, 13.634], [6.089, 9.77, 6.903], [10.486, 1.426, 10.281], [10.329, 2.742, 11.234], [8.081, 5.749, 9.011], [0.143, 10.34, 10.616], [1.401, 3.269, 11.586], [5.876, 3.805, 6.283], [9.736, 3.806, 14.972], [1.432, 10.272, 11.654], [7.264, 8.415, 11.846], [2.042, 4.302, 10.469], [10.291, 7.312, 8.006], [7.688, 7.738, 7.481], [4.943, 3.433, 7.594], [8.478, 1.587, 14.746], [8.811, 6.591, 7.813], [9.366, 3.856, 6.54], [3.839, 0.305, 6.239], [3.585, 8.582, 10.899], [5.399, 0.698, 6.635], [3.682, 4.532, 10.519], [4.948, 4.47, 12.986], [6.351, 4.134, 15.179], [3.145, 9.45, 13.356], [0.148, 6.352, 11.907], [7.043, 7.897, 13.409], [5.242, 8.067, 8.693], [9.165, 6.329, 11.221], [10.478, 5.248, 13.083], [3.756, 8.474, 9.264], [8.5, 3.417, 5.151], [6.584, 8.789, 8.07], [9.275, 3.816, 10.584], [6.714, 4.937, 10.954], [1.533, 9.385, 7.09], [3.312, 3.668, 7.383], [7.314, 9.8, 9.119], [5.463, 2.612, 10.916], [0.505, 9.265, 9.483], [5.182, 1.82, 7.826], [8.853, 2.868, 13.891], [8.288, 8.057, 14.502], [5.377, 4.116, 10.399], [1.046, 8.33, 8.269], [9.831, 2.308, 12.698], [8.339, 9.629, 23.315], [4.841, 0.565, 24.842], [8.167, 1.794, 21.052], [1.446, 9.118, 19.211], [4.946, 7.224, 20.62], [4.736, 3.556, 18.898], [8.059, 7.102, 20.113], [1.209, 2.023, 21.004], [10.004, 0.952, 20.814], [10.086, 5.497, 23.034], [1.334, 4.378, 23.319], [3.089, 0.241, 23.03], [3.087, 5.488, 23.024], [7.731, 3.811, 13.15], [10.089, 0.246, 23.022], [4.822, 10.459, 21.245], [1.373, 3.482, 19.573], [6.589, 6.964, 24.415], [1.337, 0.563, 24.843], [4.235, 10.288, 15.929], [2.781, 0.827, 17.163], [1.334, 3.005, 24.793], [10.084, 10.339, 19.108], [8.414, 4.721, 21.17], [4.834, 3.007, 24.797], [7.954, 3.346, 19.671], [3.086, 2.963, 22.837], [8.95, 8.366, 17.087], [6.663, 0.462, 20.597], [8.336, 5.817, 24.849], [3.635, 7.522, 15.135], [1.334, 5.115, 21.228], [1.636, 9.432, 17.235], [1.352, 10.002, 21.181], [10.087, 8.22, 22.836], [6.588, 8.218, 22.832], [6.463, 6.095, 20.888], [10.088, 6.967, 24.421], [4.838, 5.815, 24.838], [6.518, 4.827, 19.348], [10.089, 2.97, 22.835], [8.397, 9.795, 21.138], [3.089, 6.962, 24.412], [3.088, 8.214, 22.828], [10.089, 1.713, 24.417], [6.59, 0.246, 23.025], [6.589, 1.711, 24.42], [3.008, 0.92, 20.943], [1.69, 1.124, 15.503], [8.339, 0.564, 24.843], [1.338, 9.628, 23.314], [3.088, 1.712, 24.421], [10.02, 6.061, 20.596], [2.915, 0.091, 19.14], [8.337, 8.259, 24.789], [3.265, 6.125, 20.789], [4.837, 8.256, 24.786], [8.34, 3.005, 24.791], [4.837, 4.374, 23.318], [6.589, 5.493, 23.027], [8.338, 4.38, 23.32], [1.654, 2.423, 17.931], [7.06, 10.045, 18.888], [4.811, 4.725, 21.241], [1.34, 8.257, 24.787], [4.839, 9.628, 23.314], [7.688, 3.474, 17.507], [8.632, 8.808, 19.15], [1.34, 5.816, 24.844], [7.506, 6.28, 16.475], [6.583, 2.966, 22.84], [2.506, 7.489, 19.533], [3.041, 4.867, 19.178], [3.333, 6.469, 12.852], [10.453, 5.005, 19.056], [6.208, 2.217, 19.59], [4.326, 2.2, 17.388], [6.675, 4.768, 16.803], [10.047, 6.439, 15.524], [2.987, 2.732, 14.017], [2.615, 6.332, 17.112], [3.402, 2.611, 20.055], [5.017, 4.937, 17.311], [4.268, 9.054, 14.744], [10.41, 7.819, 19.72], [9.941, 1.811, 16.939], [6.323, 1.266, 16.006], [9.84, 2.555, 19.411], [0.561, 9.435, 14.541], [0.752, 7.671, 12.525]]}, "structure_after_r2SCAN": {"cell_angstrom": [10.5, 10.5, 30.0], "elements": "O O Si O Si Si Si O O O O Si O O O O O O O Si O Si O Si O Si Si O O Si O Si O O O O O Si O O Si O Si Si O O Si O O O O Si Si O O O Si O Si O O O O O O O O Si O Si Si O Hf O O Hf O Hf O O Hf O Hf O O O O O Hf Hf O O Hf O O O O Hf O O Hf O O O O O O O Hf Hf O O O O Hf O Hf O Hf Hf O O Hf Hf Hf O O Hf O O Hf O Hf O O O O Hf O Hf O O O O O Ba O O O Ge O Ba Ba O O Ge O Ba Ba O Ba O", "tags": "011100011011011010010101011011011011110001000101111110110001100010011101221111111222212112211211212112111122122121222221122211212222211122112121111111111111111111", "positions_angstrom": [[1.367, 3.552, 9.182], [1.302, 5.696, 10.828], [8.378, 5.101, 10.439], [6.468, 6.351, 13.156], [2.68, 0.043, 7.386], [1.785, 3.06, 7.685], [7.221, 2.867, 6.07], [1.652, 4.986, 14.899], [9.176, 9.953, 11.158], [1.906, 1.447, 7.618], [6.679, 0.401, 11.432], [5.385, 1.312, 11.827], [5.672, 4.278, 8.773], [5.887, 8.919, 13.853], [3.953, 0.562, 11.438], [3.459, 10.0, 8.732], [5.303, 1.634, 13.375], [0.466, 3.497, 6.76], [2.461, 7.602, 8.712], [0.087, 5.047, 14.61], [6.526, 1.433, 5.669], [3.007, 9.843, 11.79], [8.234, 2.994, 7.422], [7.588, 9.759, 10.794], [9.153, 5.465, 6.692], [8.498, 7.134, 15.709], [6.365, 4.698, 13.2], [6.089, 9.77, 6.903], [10.545, 1.413, 10.222], [10.393, 2.722, 11.185], [8.081, 5.749, 9.011], [0.15, 10.344, 10.598], [1.435, 3.251, 11.585], [5.876, 3.805, 6.283], [9.749, 3.661, 14.888], [1.42, 10.232, 11.651], [7.224, 8.398, 11.662], [2.038, 4.284, 10.448], [10.291, 7.312, 8.006], [7.688, 7.738, 7.481], [4.943, 3.433, 7.594], [8.313, 1.523, 14.548], [8.811, 6.591, 7.813], [9.366, 3.856, 6.54], [3.839, 0.305, 6.239], [3.57, 8.548, 10.888], [5.399, 0.698, 6.635], [3.625, 4.534, 10.366], [5.035, 4.409, 12.285], [5.828, 4.262, 14.688], [3.109, 9.313, 13.316], [0.132, 6.305, 11.872], [6.977, 7.885, 13.198], [5.242, 8.067, 8.693], [9.171, 6.336, 11.17], [10.389, 5.185, 13.013], [3.756, 8.474, 9.264], [8.5, 3.417, 5.151], [6.584, 8.789, 8.07], [9.398, 3.819, 10.5], [6.865, 4.785, 10.925], [1.533, 9.385, 7.09], [3.312, 3.668, 7.383], [7.314, 9.8, 9.119], [5.429, 2.484, 10.703], [0.505, 9.265, 9.483], [5.182, 1.82, 7.826], [8.822, 2.811, 13.784], [8.26, 7.902, 14.229], [5.35, 4.088, 10.494], [1.046, 8.33, 8.269], [9.782, 2.249, 12.59], [7.992, 9.532, 22.919], [4.494, 0.468, 24.446], [7.849, 1.775, 20.634], [1.088, 9.061, 18.887], [4.604, 7.119, 20.205], [4.435, 3.523, 18.52], [7.713, 7.035, 19.782], [0.884, 1.999, 20.6], [9.682, 0.923, 20.457], [9.74, 5.4, 22.638], [0.988, 4.281, 22.923], [2.742, 0.144, 22.634], [2.74, 5.392, 22.628], [7.776, 3.878, 13.131], [9.742, 0.15, 22.626], [4.496, 10.438, 20.857], [1.044, 3.436, 19.161], [6.242, 6.868, 24.02], [0.99, 0.466, 24.447], [4.134, 10.068, 15.874], [2.608, 0.717, 16.862], [0.988, 2.909, 24.397], [9.757, 10.264, 18.77], [8.066, 4.632, 20.783], [4.487, 2.91, 24.401], [7.668, 3.305, 19.222], [2.74, 2.866, 22.441], [8.636, 8.279, 16.828], [6.331, 0.448, 20.215], [7.989, 5.72, 24.453], [3.867, 7.302, 14.933], [0.992, 5.013, 20.839], [1.327, 9.34, 16.897], [0.998, 9.972, 20.815], [9.741, 8.123, 22.44], [6.241, 8.121, 22.436], [6.124, 6.003, 20.511], [9.742, 6.87, 24.025], [4.491, 5.719, 24.442], [6.209, 4.768, 18.948], [9.742, 2.874, 22.439], [8.043, 9.754, 20.764], [2.742, 6.865, 24.016], [2.741, 8.118, 22.432], [9.743, 1.617, 24.021], [6.243, 0.149, 22.629], [6.242, 1.615, 24.024], [2.676, 0.887, 20.587], [1.649, 1.034, 15.17], [7.992, 0.467, 24.447], [0.991, 9.532, 22.918], [2.742, 1.615, 24.025], [9.667, 5.984, 20.252], [2.596, -0.009, 18.818], [7.991, 8.162, 24.393], [2.924, 6.042, 20.437], [4.49, 8.16, 24.39], [7.993, 2.908, 24.395], [4.491, 4.277, 22.922], [6.242, 5.396, 22.631], [7.992, 4.284, 22.925], [1.408, 2.333, 17.571], [6.743, 10.024, 18.505], [4.478, 4.628, 20.841], [0.994, 8.16, 24.391], [4.493, 9.531, 22.918], [7.316, 3.401, 17.04], [8.291, 8.738, 18.855], [0.993, 5.719, 24.448], [7.271, 6.167, 16.089], [6.236, 2.87, 22.444], [2.131, 7.444, 19.27], [2.711, 4.826, 18.791], [3.299, 6.441, 12.666], [10.036, 4.922, 18.713], [5.911, 2.17, 19.152], [4.084, 2.165, 16.939], [6.329, 4.707, 16.34], [9.907, 6.31, 15.446], [3.216, 2.918, 14.268], [2.483, 6.497, 16.843], [3.109, 2.535, 19.639], [4.698, 4.879, 16.928], [4.293, 8.913, 14.622], [10.058, 7.753, 19.4], [9.786, 1.49, 16.651], [6.247, 1.021, 15.944], [9.535, 2.46, 18.978], [0.398, 9.434, 14.278], [0.78, 7.598, 12.503]]}, "run_times": ["melt and quench of 2 cells with the learned potential PET-MAD, 64 runs (162 atoms): 2,371 to 5,927 s each on 4 vCPUs (AMD EPYC, Intel Xeon).", "r²SCAN relaxation, 126 runs (162 atoms): 121 to 983 s each on 16 vCPUs (AMD EPYC, Intel Xeon).", "HSE06 single point, 4 runs (162 atoms): 377 to 1,024 s each on 16 vCPUs (AMD EPYC, Intel Xeon).", "r²SCAN relaxation (162 atoms): 635 s on 16 vCPUs (AMD EPYC)."]}